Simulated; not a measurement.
{"formula": "La4AuGa3", "space_group": "Pmm2", "property": "optical response and colour of a metal", "method": {"name": "r²SCAN", "program": "dft", "known_error": "In our tests on 21 metals, its reflectance near 633 nm missed the measured one by 4 percentage points in the median, but by 19 to 28 in copper, TiN and AuAl₂, and in an earlier test by 38 in VN."}, "notes": ["The spectrum is that of independent particles, without local fields or spin–orbit coupling. The free electrons' damping isn't calculated, but taken as 0.1 eV. The transitions between bands are smeared by 0.1 eV, and their lifetimes, which would smooth peaks and dips, are left out.", "A reflectance is a flat surface's at normal incidence, and the colour is that of its mirror reflection in daylight. They and ε are means over polarisations. The film is free-standing and has that mean ε, and the sunlight is AM1.5G. The sphere is far smaller than the wavelength, and a value for a range is a mean over photon energy.", "r²SCAN misplaces the f levels of La, so the transitions from or to them are unreliable.", "The lowest plasmon is taken as the first energy at which ε₁ rises through zero with an ε₂ under 2, or under 5 if that zero is sharp. The strongest peak of energy loss can lie far higher. Over 8 eV ε₁ often grazes zero, so the plasmon can be many eV wide, and another zero could have counted. Its energy hasn't been tested against measurement."], "values": {"unscreened_plasma_energy_of_free_electrons_eV": 2.45, "least_unscreened_plasma_energy_over_polarisations_eV": 1.97, "polarisation_of_plasmon_and_onset": "along a", "lowest_plasmon_eV": 12.28, "interband_onset_eV": null, "reflectance_percent": {"450 nm": 54, "550 nm": 56, "633 nm": 55, "650 nm": 55}, "permittivity_at_633_nm": {"ε1": -1.2, "ε2": 20}, "interband_ε2": {"0.5 eV": 63, "0.75 eV": 41, "1 eV": 31, "1.25 eV": 24, "1.5 eV": 20, "2 eV": 20, "3 eV": 7.4, "5 eV": 8.5}, "plasmonic_quality_−ε1/ε2_at_633_nm": 0.06, "colour_CIELAB": {"L*": 79, "a*": -2, "b*": 2, "C*": 3}, "sunlight_absorbed_by_an_opaque_piece_percent": 44, "daylight_through_a_10_nm_film_percent": 25, "width_of_hyperbolic_range_eV": 0.0, "absorption_of_a_small_sphere_in_water_um2_per_um3": {"400 to 700 nm": 22, "700 to 1350 nm": 6.1}, "mean_interband_ε2_from_800_to_2500_nm": 33}, "structure": {"cell": {"a": 4.364, "b": 4.53, "c": 11.306}, "sites": [["La", "1a", 0, 0, 0], ["La", "1b", 0, 0.5, 0.4979], ["La", "1c", 0.5, 0, 0.279], ["La", "1d", 0.5, 0.5, 0.7748], ["Au", "1a", 0, 0, 0.7155], ["Ga", "1b", 0, 0.5, 0.2061], ["Ga", "1c", 0.5, 0, 0.5641], ["Ga", "1d", 0.5, 0.5, 0.0705]], "relaxed_in": "r²SCAN", "starting_structure": "a calculated one from the Alexandria database"}, "ground_state": {"method": "r²SCAN", "program": "dft", "energy_above_hull_meV_per_atom": 44, "magnetic_order": "none"}, "notes_on_the_results": {"notes": ["The free electrons' plasma energy is 2.45 eV (2.8 along a, 2.5 along b and 2.0 along c). The plasmon is given for light polarised along a, where the crystal conducts best. That polarisation's ε₁ first rises through zero at 1.44 eV, but with an ε₂ of 17 that is too damped to count as a plasmon. The lowest zero that is sharp, or has little loss, is the plasmon at 12.28 eV.", "Up to 8 eV, the mean ε₂ of the transitions between bands has a local peak of 8.7 at 5.1 eV. For light polarised along a, the ε₂ of the transitions between bands is already over 1 at 0.3 eV, the lowest energy that is looked at, so no onset is given. A clear window, in which it stays under 1 just above the plasmon, is looked for only where the plasmon lies under 5 eV.", "At 633 nm, depending on the polarisation, it reflects 53% along a, 54% along b and 58% along c, a contrast of 5 points.", "Between 0.5 and 5 eV, a small sphere of it in water absorbs with its most prominent peak at 3.16 eV, where its cross-section for each volume is 50 μm² per μm³ and ε is −2.7 + 5.7i for the polarisation that absorbs most. The sphere's plasmon needs ε₁ near −3.5 and a small ε₂.", "From 4.21 eV to 5.12 eV, ε₁ is negative for one polarisation and positive for another, and that is the widest of several such stretches. But to count as hyperbolic it has to be larger in size than ε₂ in both, and no such range is 0.05 eV wide. Within that stretch it comes nearest at 4.69 eV, where ε is −0.02 + 9.4i along a, 1.9 + 8.3i along b and −1.6 + 7.0i along c."]}, "run_times": {"this_property": ["r²SCAN single point with independent-particle optics (8 atoms, 288 k-points, 144-point k-mesh for the optics, 162 bands, k·p interpolation between the k-points): 2.4 min on 4 vCPUs (AMD EPYC)."]}}